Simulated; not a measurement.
{"formula": "Ta4Nb3Co6", "space_group": "R-3m", "property": "magnetic ground state among collinear orders", "method": {"name": "r²SCAN", "program": "dft", "known_error": "On metals of V to Ni other than oxides and halides in our tests, it told rightly whether a magnet has a net moment or is an antiferromagnet in 82 of 96, made strong magnets' net moments 14% too large on average, and gave moments to 13 of 22 that have no magnetic order. Its competing phases and elements may have used any of our builds. Put on one zero, their energies agreed within 0.13 meV per atom in nine of ten, but about one magnetic run in fifty ended in another state."}, "notes": ["The moments are spins alone, and a site's is that within a sphere whose radius is about 0.4 of its atom's shortest bond.", "A label such as Ta2 counts that element's sites, in the structure's order.", "The values with spin–orbit coupling rest on a further run, with no atom moved and the spins started along c. All the others leave it out.", "r²SCAN puts the magnetic metals Cr, Fe and Co too low in energy beside many of their compounds, so one that has been made can seem unstable, most of all where that element is among its competing phases.", "Plain r²SCAN's moments in the antiferromagnetic metals that we tested were about right where the measured ones are large, but 1 to 2 μB too high where those are about 2 μB or less. Plain r²SCAN also gives moments, small or large, to many metals that have no magnetic order."], "caution": "Some of these results are doubtful; see the notes after them.", "values": {"magnetic_order": "antiferromagnetic", "kind_of_order_is_decided_in_this_method": true, "net_moment_μB_per_formula_unit": 0.0, "site_moments_μB": {"Ta2": [0.05, -0.05], "Nb2": [0.05, -0.05], "Co": [1.05, -1.05, 0.84, -0.84]}, "with_spin_orbit": {"sizes_of_spin_moments_μB": {"Co": {"from": 0.81, "to": 1.07}}}, "without_it_on_the_same_k_points": {"sizes_of_spin_moments_μB": {"Co": {"from": 0.83, "to": 1.08}}}, "list_of_orders": [{"order": "spins opposed in 2/3 of the Co–Co pairs at 2.41 Å, none at 2.52 Å, none at 4.37 Å and 2/3 at 4.55 Å (0.5 μB on Co)", "energy_meV_per_magnetic_atom": -1.1}, {"order": "spins opposed in 2/3 of the Co–Co pairs at 2.41 Å, 2/3 at 2.52 Å, 2/3 at 4.37 Å and none at 4.55 Å (0.4 μB on Co)", "energy_meV_per_magnetic_atom": -1.0}, {"order": "spins opposed in 2/3 of the Co–Co pairs at 2.41 Å, 2/3 at 2.52 Å, 2/3 at 4.37 Å and 1/3 at 4.55 Å (0.4 μB on Co)", "energy_meV_per_magnetic_atom": -0.9}, {"order": "the ground state's order (spins opposed in 2/3 of the Co–Co pairs at 2.41 Å, 2/3 at 2.52 Å, 1/3 at 4.37 Å and all at 4.55 Å)", "energy_meV_per_magnetic_atom": -0.2}, {"order": "no moments", "energy_meV_per_magnetic_atom": 0}]}, "structure": {"cell": {"a": 4.941, "c": 26.319}, "sites": [["Ta", "6c", 0, 0, 0.1656], ["Ta", "6c", 0, 0, 0.4498], ["Nb", "3a", 0, 0, 0], ["Nb", "6c", 0, 0, 0.3453], ["Co", "18h", 0.1629, 0.8371, 0.7459]], "relaxed_in": "r²SCAN", "starting_structure": "a calculated one from the Open Quantum Materials Database"}, "ground_state": {"method": "r²SCAN", "program": "dft", "energy_above_hull_meV_per_atom": 45}, "notes_on_the_results": {"notes": ["By their coarse meshes of k-points, the list's energies can be several meV off.", "Spins are opposed in 2/3 of the Co–Co pairs at 2.42 Å and in 2/3 at 2.53 Å.", "This is the lowest state found from 13 collinear starts. The list's distances and energies, per Co, are from rougher runs with fewer k-points, on the structure relaxed from parallel spins. With the two compared states relaxed and with the full k-points, this state lies 6.9 meV per Co below the state without moments. The order that is lowest in the list has no final run to set against this one, so the pattern of the opposed spins is in doubt.", "In its magnetic order, a distortion strains the crystal by up to 1.4% and shifts atoms by up to 0.01 Å, which is averaged out in the structure that is given."]}}